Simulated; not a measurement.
{"formula": "Zr8Co2Zn", "space_group": "C2/m", "property": "plasma frequency and Fermi velocity", "method": {"name": "r²SCAN", "program": "The DFT code and BoltzTraP2 26.3.1", "known_error": "In our tests on 28 metals, its plasma frequencies missed the measured ones by 13% in the median and were mostly too high, most of all in the magnets Fe and FeSn, at 1.7 and 2.6 times the measured."}, "notes": ["BoltzTraP2 interpolated the bands from 761 irreducible k-points. The sums over the Fermi surface are at 300 K, without spin–orbit coupling. The plasma frequency is Drude's, unscreened. All electrons are taken to have one mean free path λ, which isn't calculated. Correlations that make electrons heavier are left out.", "The remaining notes are on the crystal's structure and ground state.", "r²SCAN puts the magnetic metals Cr, Fe and Co too low in energy beside many of their compounds, so one that has been made can seem unstable, most of all where that element is among its competing phases."], "structure": {"cell": {"a": 15.7, "b": 4.643, "c": 6.157, "beta": 99.89}, "sites": [["Zr", "4i", 0.0907, 0, 0.4458], ["Zr", "4i", 0.1734, 0, 0.9633], ["Zr", "4i", 0.3075, 0, 0.6702], ["Zr", "4i", 0.4605, 0, 0.2512], ["Co", "4i", 0.2928, 0, 0.2687], ["Zn", "2a", 0, 0, 0]], "relaxed_in": "r²SCAN", "starting_structure": "a calculated one from the Alexandria database"}, "values": {"plasma_frequency_eV": 2.43, "rms_fermi_velocity_1e5_m_per_s": 2.97, "resistivity_times_mean_free_path_1e-16_ohm_m2": 25.8, "lowest_plasma_frequency_eV": 1.99, "highest_plasma_frequency_eV": 3.06, "resistivity_times_mean_free_path_along_best_axis_1e-16_ohm_m2": 17.4, "resistivity_times_mean_free_path_along_worst_axis_1e-16_ohm_m2": 38.3}, "ground_state": {"method": "r²SCAN", "program": "dft", "energy_above_hull_meV_per_atom": 78, "magnetic_order": "none"}, "notes_on_the_results": {"notes": ["The plasma frequency is 3.06 eV at 3° from c, 2.09 along b and 1.99 at 3° from the normal to the bc plane, with a root mean square of 2.43. On their own k-mesh, these sums have 0.51 states per eV and atom at the Fermi level.", "The resistivity times λ is 17.4 × 10⁻¹⁶ Ω m² at 2° from c, 30.7 along b and 38.3 at 2° from the normal to the bc plane, with a harmonic mean of 25.8."]}, "run_times": {"this_property": ["r²SCAN single point with band energies, 5 runs (11 atoms, 200 k-points): from 11 s (bands at 104 k-points) to 31 s (bands at 320 k-points) on 16 vCPUs, summing to 1.7 min.", "BoltzTraP2, band interpolation and Boltzmann transport, 3 runs (11 atoms, 7 bands): from 3 s (304 irreducible k-points) to 5 s (761 irreducible k-points) on 4 vCPUs (Intel Xeon), summing to 12 s.", "Together these used 28 vCPU-minutes."]}}